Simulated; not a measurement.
{"formula": "Ti4Ge3Si", "space_group": "P2_1/m", "property": "dilute substitutional solute", "of": {"solute": "Ba"}, "method": {"name": "r²SCAN supercell, relaxed in a fixed cell and corrected for its strain", "program": "dft", "known_error": "In pure non-magnetic metals, plain r²SCAN missed 22 measured heats of solution by 0.13 eV on average and up to 0.5, 32 changes of volume by 0.6 Å³ and up to 3.8, with transition metals' the worst, and 18 bindings with a vacancy by 0.07 eV and up to 0.2, and all three heats at saturation were 0.3 to 0.7 eV too high; no compound was checked."}, "notes": ["One atom of Ba took the place of one of Ti or Ge or Si in a supercell of 96 atoms that repeats every 10.2 Å, and the atoms were relaxed in the fixed cell. Each of eight unlike sites was calculated.", "No site between the atoms was calculated. Each relaxation kept its starting symmetry, so a lower form with less would have been missed. Zero-point motion and the entropy of vibrations are left out.", "An element's sites are numbered in the order in which the structure lists them."], "values": {"replaces": "Ti", "site": ["Ti", "2e", 0.3629, 0.25, 0.5926], "heat_of_solution_from_its_element_eV": 3.94, "chemical_potential_of_the_replaced_atom_for_that_heat_from_its_element_eV": -1.33, "heat_of_solution_at_saturation_eV": 5.83, "change_of_volume_Å3_per_solute_atom": 28.2}, "structure": {"cell": {"a": 5.078, "b": 3.701, "c": 13.306, "beta": 90.22}, "sites": [["Ti", "2e", 0.1244, 0.25, 0.3367], ["Ti", "2e", 0.1334, 0.25, 0.8349], ["Ti", "2e", 0.3629, 0.25, 0.5926], ["Ti", "2e", 0.3672, 0.25, 0.0892], ["Ge", "2e", 0.6518, 0.25, 0.7735], ["Ge", "2e", 0.8376, 0.25, 0.5248], ["Ge", "2e", 0.8414, 0.25, 0.0261], ["Si", "2e", 0.6491, 0.25, 0.2731]], "relaxed_in": "r²SCAN", "starting_structure": "an ordered model of a disordered alloy, made by putting other elements into a structure from the Materials Project or the Crystallography Open Database and relaxing it with the learned potential PET-OMat"}, "ground_state": {"method": "r²SCAN", "program": "dft", "energy_above_hull_meV_per_atom": 32, "magnetic_order": "none"}, "notes_on_the_results": {"notes": ["Its heat of solution on Ti3 is 3.94 eV, counted from bcc Ba (space group Im-3m). That is for the growth of the host that favours the solute most, with a chemical potential, counted from the element at 0 K, of −1.33 eV for Ti, in equilibrium with elemental Ge and solid TiSi from the Materials Project. It would be 4.02 eV on Ti1, 4.02 eV on Ti4, 4.07 eV on Ti2, 5.39 eV on Ge2, 5.62 eV on Ge3, 5.72 eV on Si and 6.26 eV on Ge1, in the growth that favours each. At saturation the heat on Ti3 is 5.83 eV, with chemical potentials, counted from the elements at 0 K, of −1.89 eV for Ba and −1.33 eV for Ti, in equilibrium with solid Ti₅Ge₄ from the Materials Project, solid TiSi from the Materials Project and solid BaGe₂ from the Materials Project. The higher that is, the less dissolves. The host lies 32 meV per atom above its competing phases, which set the chemical potentials. Its own atoms' are on average that much higher, and one element's may be several times that, which would shift the heats.", "Relaxing moves the nearest atoms: 2 Si by 0.18 Å outwards on average; 5 Ge by 0.13 to 0.27 Å outwards. By the cell's stress and the host's bulk modulus, each atom of Ba would swell the crystal by 28.2 Å³, or 180% of a mean atom's volume. For the fixed cell's strain, 0.15 eV has been taken off its energy there. For so large a misfit, larger cells changed the heats by up to 0.2 eV in our tests. No moment was put on the solute."]}, "run_times": {"this_property": ["Choice of a supercell: 3 s on 16 vCPUs (AMD EPYC).", "r²SCAN single point, 19 runs: from 23 s (16 atoms, 576 k-points) to 11 min (96 atoms, 96 k-points) on 16 vCPUs (AMD EPYC), summing to 84 min.", "r²SCAN relaxation in a fixed cell, 16 runs (96 atoms, 12 k-points): from 82 s (4 steps) to 4.7 min (9 steps) on 16 vCPUs (AMD EPYC), summing to 39 min.", "Together these used 33 vCPU-hours.", "Its runs, timed or not, include those on the perfect crystal, but not any shared ones behind its elements' energies and its competing phases."]}}